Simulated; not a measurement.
{"subject": "a clean grain boundary", "material": "Ta (bcc)", "boundary": "Σ19 (116)[1-10] symmetric tilt boundary", "method": "Plane-wave PAW DFT in our DFT code, at 0 K, without vibrations or spin–orbit coupling. The cell is a periodic bicrystal of 46 atoms, with two equivalent boundaries about 12 Å apart. r²SCAN relaxed its atoms (to 0.01 eV/Å, from a shaken start in place of the program's test for saddles) and its third vector, with the other two held at r²SCAN's bulk lattice. The boundary's energy is the bicrystal's excess over the perfect crystal, on the same k-points in the plane. The work of separation is the energy to part one boundary into two faces in the same repeat, so it has no plastic work and no larger reconstruction. The faces are as the cut leaves them, and may keep part of the boundary. r²SCAN relaxed the faces on a coarser mesh, and their energy is on the bicrystal's. The values in PBEsol and RPBE are single points on r²SCAN's structures, scaled evenly to each method's own bulk volume. The bicrystal's mesh has 96 k-points, a Gaussian smearing of 0.15 eV is extrapolated to none, and the smooth cutoff's middle is 450 eV in r²SCAN, 450 eV in PBEsol and 450 eV in RPBE. The search for lower electronic states was on for these energies.", "search": "Potentials only proposed the structures. 1,331 trials, many with annealing, varied the grains' slide and the boundary's number of atoms, in repeats of up to 2 coincidence cells. Most ran on the learned potential NEP89, and the learned potential PET-MAD ranked the best. The first two searches, which were independent, ended on the same energy. r²SCAN relaxed 5 candidates, and this is the lowest that ended soundly, or the simplest within 0.003 J/m² plus 0.7% of it. The cut is the weakest that the potential found among 30 flat and wavy ones.", "lab_check": "This sort missed its lab check, of clean boundaries in metals. The median of three of our higher-energy boundaries stood for a polycrystal. The energies were measured hot, and ours are at 0 K. Works of separation are unchecked.", "our_tests": "These are of samples from all our crystals. Of 62 boundaries searched again, about three times as long and from other seeds, 4 fell by 3 to 5% in energy and no other by over 1%. In 30, grains 1.7 times as thick changed the energy by 1.3% on average (at most 6.5%), and the excess volume by 0.03 Å (10% of its mean). Relaxing 13 again, with no symmetry and the program's own tolerances and test for saddles, left 12 within 0.5%, while one grain of the other transformed. On six, VASP's r²SCAN was within 3% of our DFT code's in the work of separation, and in the energy within 4%, or 0.003 J/m² for a twin of 0.02.", "geometry": {"relation": "The upper grain is the lower one turned by 180° about the boundary's normal.", "disorientation_deg": 26.5, "lower_grain's_directions": {"x": "[1-10]", "y": "[33-1]"}, "r²SCAN_lattice_constants_A": [3.305, 3.305, 3.305], "in_series": ["symmetric tilt about [1-10], at 26.5° (the tilt angle, which is 0° on (001))"]}, "boundary_energy_J_m2": {"r²SCAN": 1.442, "PBEsol": 1.462, "RPBE": 1.345}, "work_of_separation_J_m2": {"r²SCAN": 4.33, "PBEsol": 4.47, "RPBE": 3.68}, "agreement": "The methods agree on the sign of the boundary's energy, and span 8% of r²SCAN's value. The methods agree on the sign of the work of separation, and span 18% of r²SCAN's value.", "r²SCAN_plain_faces": {"about": "r²SCAN relaxed the perfect crystal's slab, 14 Å thick or more and in its smallest repeat, at the flat cut on this plane that the potential found weakest. Where the grains' planes differ, it's the mean of their two slabs. The work to those faces is the work of that cleaving less the boundary's energy.", "work_of_cleaving_the_perfect_crystal_J_m2": 5.76, "work_of_separation_to_those_faces_J_m2": 4.32}, "r²SCAN_form": {"about": "A bond joins atoms within 3.99 Å. An atom is disturbed if its nearest shells, of twelve or more atoms, lie, as a root mean square, over a tenth of the shortest bond from their places in either grain. A hole's radius is the distance from its middle to the nearest nucleus. Counts are for one boundary.", "excess_volume_A3_per_A2": 0.07, "repeat_in_coincidence_cells": 1, "repeat's_area_A2": 33.7, "the_boundary's_plane_is": "no mirror or glide plane", "disturbed_atoms_per_nm2": 29.7, "net_bonds_missing_per_nm2": 0.0, "bonds_cut_in_separation_per_nm2": 62.4, "shortest_distances_A": {"bicrystal": {"Ta–Ta": 2.54}, "bulk": {"Ta–Ta": 2.86}}, "roomiest_hole's_radius_A": {"bicrystal": 2.1, "bulk": 1.85}}, "r²SCAN_sites": {"about": "The 9 most disturbed of the boundary's unlike sites, and then the bulk's.", "columns": ["element", "height_over_the_boundary_A", "in_each_repeat", "bonds", "shortest_bond_A", "mean_bond_A", "voronoi_volume_A3", "bader_charge_e"], "rows": [["Ta", 0.0, 1, 12, 2.6, 2.92, 16.9, -0.19], ["Ta", 0.79, 2, 14, 2.54, 3.14, 18.3, -0.14], ["Ta", 0.0, 1, 14, 2.79, 3.11, 19.4, 0.1], ["Ta", 1.5, 2, 14, 2.6, 3.06, 17.6, -0.02], ["Ta", 1.85, 2, 15, 2.76, 3.16, 18.9, 0.01], ["Ta", 2.42, 2, 14, 2.59, 3.09, 18.5, 0.03], ["Ta", 3.05, 2, 14, 2.69, 3.05, 18.0, 0.05], ["Ta", 3.54, 2, 14, 2.81, 3.07, 18.1, -0.01], ["Ta", 4.02, 2, 14, 2.75, 3.06, 18.1, 0.03], ["Ta", "bulk", null, 14, 2.86, 3.05, 18.0, 0.0]]}, "r²SCAN_other_forms": [{"repeat_in_coincidence_cells": 2, "boundary_energy_J_m2": 1.475, "excess_volume_A3_per_A2": 0.22}, {"repeat_in_coincidence_cells": 1, "boundary_energy_J_m2": 1.516, "excess_volume_A3_per_A2": 0.16}], "r²SCAN_structure": {"about": "The relaxed bicrystal, in Cartesian Å. One boundary lies at z = 12.40, and the other at about 0.", "cell": [[4.674, 0.0, 0.0], [0.0, 7.203, 0.0], [0.0, 0.0, 24.8]], "atoms": ["Ta 0.00 5.01 0.00", "Ta 2.34 7.16 0.00", "Ta 3.68 2.44 0.79", "Ta 2.10 4.71 1.50", "Ta 4.42 7.03 1.85", "Ta 1.71 2.02 2.42", "Ta 4.27 4.35 3.05", "Ta 1.97 6.65 3.54", "Ta 4.18 1.68 4.02", "Ta 1.88 3.98 4.61", "Ta 4.24 6.27 5.14", "Ta 1.88 1.32 5.64", "Ta 4.21 3.60 6.20", "Ta 1.88 5.88 6.76", "Ta 4.24 0.93 7.26", "Ta 1.88 3.22 7.79", "Ta 4.18 5.52 8.38", "Ta 1.97 0.56 8.86", "Ta 4.27 2.85 9.35", "Ta 1.71 5.18 9.98", "Ta 4.42 0.17 10.55", "Ta 2.10 2.50 10.90", "Ta 3.68 4.76 11.61", "Ta 0.00 2.19 12.40", "Ta 2.34 0.04 12.40", "Ta 1.00 4.76 13.19", "Ta 2.57 2.50 13.90", "Ta 0.26 0.17 14.25", "Ta 2.96 5.18 14.82", "Ta 0.40 2.85 15.45", "Ta 2.71 0.56 15.94", "Ta 0.50 5.52 16.42", "Ta 2.79 3.22 17.01", "Ta 0.43 0.93 17.54", "Ta 2.79 5.88 18.04", "Ta 0.46 3.60 18.60", "Ta 2.79 1.32 19.16", "Ta 0.43 6.27 19.66", "Ta 2.79 3.98 20.19", "Ta 0.50 1.68 20.78", "Ta 2.71 6.65 21.26", "Ta 0.40 4.35 21.75", "Ta 2.96 2.02 22.38", "Ta 0.26 7.03 22.95", "Ta 2.57 4.71 23.30", "Ta 1.00 2.44 24.01"]}, "notes_on_the_results": {"doubts": ["In r²SCAN the cleaved cell is spin-polarised."]}, "run_times": ["search for the boundary's low forms, on the learned potential NEP89 (in LAMMPS) and the learned potential PET-MAD, 2 runs: 249 to 314 s each on 16 vCPUs (AMD EPYC).", "r²SCAN relaxation of the bulk, in our DFT code (1 atoms): 16 s on 16 vCPUs (AMD EPYC).", "r²SCAN relaxation of one form of the boundary, with single points of it and of the perfect crystal, in our DFT code, 5 runs (46 to 96 atoms): 390 to 626 s each on 16 vCPUs (AMD EPYC 9755, Intel Xeon 6975P-C).", "r²SCAN single points of the bicrystal and the perfect crystal, in our DFT code, 3 runs (46 to 96 atoms): 566 to 1,706 s each on 16 vCPUs (AMD EPYC, Intel Xeon).", "search for the weakest cut, on the learned potential PET-MAD (46 atoms): 44 s on 16 vCPUs (AMD EPYC).", "r²SCAN relaxation and single point of the cleaved cell, in our DFT code, 2 runs (27 to 46 atoms): 1,066 to 5,462 s each on 16 vCPUs (Intel Xeon).", "PBEsol relaxation of the bulk, in our DFT code (1 atoms): 15 s on 16 vCPUs (AMD EPYC).", "PBEsol single points of the bicrystal and the perfect crystal, in our DFT code (46 atoms): 253 s on 16 vCPUs (AMD EPYC).", "PBEsol single point of the cleaved cell, in our DFT code (46 atoms): 543 s on 16 vCPUs (Intel Xeon).", "RPBE relaxation of the bulk, in our DFT code (1 atoms): 19 s on 16 vCPUs (AMD EPYC).", "RPBE single points of the bicrystal and the perfect crystal, in our DFT code (46 atoms): 264 s on 16 vCPUs (AMD EPYC).", "RPBE single point of the cleaved cell, in our DFT code (46 atoms): 553 s on 16 vCPUs (AMD EPYC).", "search for the perfect crystal's weakest flat cut, on the learned potential PET-MAD (27 atoms): 18 s on 8 vCPUs (AMD EPYC)."]}